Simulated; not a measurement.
{"fragment": "Ta(CH3)3Cl2", "formula": "TaC3H9Cl2", "covered_by": "CH3CH(CH2)CH3*, 5 in the cell, or 3.6 a nm²", "abbreviations": {"CH3CH(CH2)CH3": "isobutyl, C4H9"}, "face": "Al₃Ta(110)", "about": "Part of a network of reactions for the thermal atomic layer deposition of Al3Ta on itself. The slab was cut from the crystal at rev-vdW-DF2's lattice (a = 3.846, c = 8.550 Å), and is 8.1 Å thick, with its lowest 57% of atoms held and Al outermost. In rev-vdW-DF2 it had the lowest surface energy of 23 endings of 9 low-index faces that aren't polar, each in its smallest cell, at chemical potentials midway between those of the film's equilibria with its two neighbouring solids. In rev-vdW-DF2's tests of this slab with Cl, CO and an adatom, a finer k-mesh than the energies' moved an energy of adsorption by up to 0.01 eV (0.7%), a wider cell (where the site was the same) by 0.01 eV (0.6%), and more held layers by 0.04 eV (2.3%), where the percentages are of those energies' mean size.", "method": "Plane-wave PAW DFT in our DFT code. rev-vdW-DF2 made the structures and vibrations, from starts that learned potentials proposed, and r²SCAN+rVV10, optB88-vdW and RPBE are single points on those structures. optB88-vdW is close kin to rev-vdW-DF2, so their agreement shows little. RPBE has no dispersion, so it binds large fragments too weakly, to the slab and to each other. A star marks what is adsorbed. Energies are electronic, with no zero-point energy unless they say so. PET-MAD ran with D3 dispersion. The slab is Al66Ta18, with its lowest 48 atoms held, in a cell of 1.40 nm² by 30 Å, with a dipole correction. Its k-mesh is 2×2 shifted for structures and 3×3 for energies, which are extrapolated from a Gaussian smearing of 0.2 eV. Each energy had a search for lower electronic states. rev-vdW-DF2's also tested for a magnet, and the other methods have spin only where it found one. In a bond or a structure the slab's atoms are marked (s) and the layer's (l), and z is from the slab's highest atom under the layer alone. Atoms count as bonded within 1.22 times the sum of their covalent radii plus 0.1 Å, and hollows of different stacking aren't told apart. Wavenumbers are with the slab held still, so by the reduced mass the stretch of a bond to one of its atoms is too low, by up to about half where that atom is much the lighter. The layer is held still too, so the stretch of a heavy atom's bond to one of its light atoms can be several times too low. The layer's copies are spectators, and whatever the equation names is added to them. Every structure has that same count, which stay whole on the slab but are arranged anew, and its energy is taken against the layer alone, as its own search arranged it, which needn't be the lowest way. What is added can squeeze the spectators into the rest of a small cell, which can cost more than on a wide face at this coverage. Only a metal atom that is added, bare or in a complex, may bond to spectators, and not if one of its ligands is their like. Any other bond to one counts as another species, and so as another step. Whether such a layer would form, or last at a process's temperature, isn't tested here.", "the_layer_alone_in_rev-vdW-DF2": {"copies_by_their_bonds": {"C to 1 Al": 5}}, "known_errors": ["Against 9 binding energies of H, O and small molecules on Ru, Rh and Ir, derived from measurements, the mean absolute error was 0.33 eV (29% of the mean size) in rev-vdW-DF2, 0.49 (43%) in r²SCAN+rVV10, 0.33 (29%) in optB88-vdW and 0.29 (25%) in RPBE. In rev-vdW-DF2, all of them were too strong. RPBE's error is mostly that of NH₃ and two alkanes, which it binds too weakly or not at all. In rev-vdW-DF2, 7 differences between them of over 0.2 eV (0.61 on average) were 25% off, and 100% had the right sign. So rev-vdW-DF2 missed our pass mark (0.2 eV and 25%, with differences under 50% off and 85% right in sign). Trends between faces are barely tested. No measured case had a halogen, a precursor or a large ligand, or was on Mo or a compound.", "In all 26 whole reactions that were checked against tabulated enthalpies (of metal halides, carbonyls and RuO₄), all four methods put the way from the gaseous precursor to the film too far uphill, by a mean 1.6 to 1.9 eV a molecule (47% to 57% of the mean size). Their spread doesn't show this error, and how it's shared among the steps is unknown.", "That check is of clean faces. Among spectators only two values were checked, water's binding among O on Ru and CO's barrier to burning among O on Rh (with 0.44 of a layer, against the measured 0.5), and the mean absolute error was 0.18 eV (20% of the mean size) in rev-vdW-DF2, 0.33 (37%) in r²SCAN+rVV10, 0.18 (21%) in optB88-vdW and 0.27 (30%) in RPBE. These are too few for a pass.", "A lower arrangement may exist. A fragment that is no step's reactant has seldom had such a start.", "Of 161 random states and tops on covered faces, a search twice as long from another seed found one lower by over 0.1 eV for 29 (18%), by 1.12 eV at most, and only a higher one for 25. It found one for 1 of the 2 that had none.", "In 14 random cases with no spin in the narrower cells, VASP's r²SCAN+rVV10 gave the saddles' heights over their two ends within 0.008 eV of this program's on average (1.0% of their mean size), and 0.04 eV at worst."], "search": "The learned potential PET-MAD relaxed 56 starts, and then 32 changes to the lowest. The starts brought the free molecule down onto the layer or into a hole in it, or took its poses from the clean face, so a lower form may lie behind a barrier. Another learned potential relaxed the lowest again. DFT relaxed 5 of the proposed structures.", "reaction": "Ta(CH3)3Cl2(g) → Ta(CH3)3Cl2*", "its_energy_eV": {"covered": {"rev-vdW-DF2": -0.44, "r²SCAN+rVV10": -0.51, "optB88-vdW": -0.7, "RPBE": 0.67, "range": "1.37 eV, 236% of their mean size (0.26 eV without RPBE)", "signs": "differ, but only by RPBE's"}, "clean": {"rev-vdW-DF2": -0.57, "r²SCAN+rVV10": -0.56, "optB88-vdW": -0.66, "RPBE": 0.19}}, "rise_from_the_clean_face_eV": {"rev-vdW-DF2": 0.12, "r²SCAN+rVV10": 0.05, "optB88-vdW": -0.03, "RPBE": 0.48, "range": "0.51 eV, 300% of their mean size (0.15 eV without RPBE)", "signs": "too near zero to tell"}, "in_rev-vdW-DF2": {"bonded": "it lies clear of the slab", "bonded_on_the_clean_face": "Cl to 1 Al", "bonds_to_the_slab_Å": "none, and the nearest contact is 3.51 Å", "own_bonds_Å": {"Ta1–C2": 2.15, "Ta1–C6": 2.15, "Ta1–C10": 2.15, "Ta1–Cl14": 2.32, "Ta1–Cl15": 2.33}, "bader_charge_e": -0.01, "bader_charges_e": {"Ta1": 2.27, "C2": -0.43, "C6": -0.44, "C10": -0.47, "Cl14": -0.56, "Cl15": -0.55}, "work_function_eV": {"the_layer_alone": 4.43, "with_it": 4.38}, "wavenumbers_cm-1": "17 26 28 37 44 68 78 90 106 113 167 171 184 196 224 239 337 344 479 501 505 519 622 641 649 654 658 1147 1162 1170 1361 1368 1371 1372 1378 1382 2902 2921 2924 2975 2993 2995 2998 3028 3035", "to_the_nearest_spectators_Å": ["H13–H(l) 2.33", "Cl14–H(l) 2.88", "Ta1–H(l) 3.34"], "structure_Å": "Ta1 0.00 0.00 5.71; C2 -1.16 1.28 6.99; H3 -0.74 2.29 7.07; H4 -1.21 0.83 7.99; H5 -2.19 1.35 6.60; C6 1.30 -1.49 6.57; H7 2.36 -1.21 6.51; H8 1.15 -2.45 6.07; H9 1.03 -1.62 7.63; C10 -0.28 0.06 3.58; H11 -1.31 0.41 3.36; H12 0.43 0.73 3.07; H13 -0.18 -0.96 3.17; Cl14 1.74 1.53 5.70; Cl15 -1.72 -1.56 5.89; H(l) 1.56 -2.48 3.50; H(l) 2.26 4.18 4.70; H(l) -0.52 2.88 4.10"}, "notes": ["Ta(CH3)3Cl2* is bound differently on the clean face (Cl to 1 Al), so the two faces' values are of unlike states."], "run_times": ["a search for a fragment's layers with the learned potential PET-MAD (214 atoms): 9,356 s on 16 vCPUs (AMD EPYC).", "anneals by molecular dynamics, and relaxations with a learned potential, and not DFT (149 atoms): 115 s on one shared H100.", "relaxations with a learned potential, and not DFT, 2 runs (149 to 164 atoms): 1 to 2 s each on one shared H100.", "rev-vdW-DF2 relaxation of a slab in our DFT code, 10 runs (149 to 164 atoms): 131 to 1,173 s each on 16 vCPUs (AMD EPYC, Intel Xeon).", "rev-vdW-DF2 single point on a slab in our DFT code, with a search for lower electronic states, 4 runs (149 to 164 atoms): 29 to 1,093 s each on 16 vCPUs (AMD EPYC, Intel Xeon).", "a search for a fragment's poses with the learned potential PET-MAD (99 atoms): 643 s on 16 vCPUs (AMD EPYC).", "a search for a fragment's poses among spectators with the learned potential PET-MAD (164 atoms): 1,244 s on 16 vCPUs (Intel Xeon).", "r²SCAN+rVV10 single point on a slab in our DFT code, with a search for lower electronic states, 2 runs (149 to 164 atoms): 210 to 434 s each on 16 vCPUs (AMD EPYC, Intel Xeon).", "optB88-vdW single point on a slab in our DFT code, with a search for lower electronic states, 2 runs (149 to 164 atoms): 64 to 78 s each on 16 vCPUs (AMD EPYC).", "RPBE single point on a slab in our DFT code, with a search for lower electronic states, 2 runs (149 to 164 atoms): 83 to 84 s each on 16 vCPUs (AMD EPYC, Intel Xeon).", "rev-vdW-DF2 force constants of an adsorbate by finite differences in our DFT code, 3 runs (164 atoms): 708 to 1,020 s each on 16 vCPUs (AMD EPYC, Intel Xeon)."]}